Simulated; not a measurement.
{"formula": "PdAu8Zn2", "space_group": "C2/m", "property": "plasma frequency and Fermi velocity", "method": {"name": "r²SCAN", "program": "The DFT code and BoltzTraP2 26.3.1", "known_error": "In our tests on 28 metals, its plasma frequencies missed the measured ones by 13% in the median and were mostly too high, most of all in the magnets Fe and FeSn, at 1.7 and 2.6 times the measured."}, "notes": ["BoltzTraP2 interpolated the bands from 7352 irreducible k-points. The sums over the Fermi surface are at 300 K, without spin–orbit coupling. The plasma frequency is Drude's, unscreened. All electrons are taken to have one mean free path λ, which isn't calculated. Correlations that make electrons heavier are left out."], "values": {"plasma_frequency_eV": 7.32, "rms_fermi_velocity_1e5_m_per_s": 11.0, "resistivity_times_mean_free_path_1e-16_ohm_m2": 10.3, "lowest_plasma_frequency_eV": 7.02, "highest_plasma_frequency_eV": 7.71, "resistivity_times_mean_free_path_along_best_axis_1e-16_ohm_m2": 9.58, "resistivity_times_mean_free_path_along_worst_axis_1e-16_ohm_m2": 10.9}, "structure": {"cell": {"a": 14.418, "b": 4.071, "c": 6.545, "beta": 107.85}, "sites": [["Pd", "2a", 0, 0, 0], ["Au", "4i", 0.1012, 0, 0.4613], ["Au", "4i", 0.1794, 0, 0.9176], ["Au", "4i", 0.3545, 0, 0.7935], ["Au", "4i", 0.4563, 0, 0.27], ["Zn", "4i", 0.2768, 0, 0.3479]], "relaxed_in": "r²SCAN", "starting_structure": "a calculated one from the Alexandria database"}, "ground_state": {"method": "r²SCAN", "program": "dft", "energy_above_hull_meV_per_atom": 36, "magnetic_order": "none"}, "notes_on_the_results": {"notes": ["The plasma frequency is 7.71 eV along b, 7.23 normal to the bc plane and 7.02 along c, with a root mean square of 7.32. On their own k-mesh, these sums have 0.28 states per eV and atom at the Fermi level.", "The resistivity times λ is 9.58 × 10⁻¹⁶ Ω m² along b, 10.6 at 3° from the normal to the bc plane and 10.9 at 3° from c, with a harmonic mean of 10.3."]}, "run_times": {"this_property": ["r²SCAN single point with band energies, 17 runs (11 atoms, 240 k-points): from 16 s (bands at 320 k-points) to 48 s (bands at 1,050 k-points) on 16 vCPUs, summing to 9.2 min.", "BoltzTraP2, band interpolation and Boltzmann transport, 4 runs (11 atoms, 5 bands): from 9 s (121 irreducible k-points) to 40 s (2,577 irreducible k-points) on 4 vCPUs (AMD EPYC), summing to 69 s.", "BoltzTraP2, band interpolation and Boltzmann transport (11 atoms, 5 bands, 7,352 irreducible k-points): 2.0 min on 32 vCPUs (AMD EPYC).", "Together these used 3.6 vCPU-hours."]}}